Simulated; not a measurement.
{"formula": "MgPtZn2", "space_group": "Pmmn", "property": "optical response and colour of a metal", "method": {"name": "r²SCAN", "program": "dft", "known_error": "In our tests on 21 metals, its reflectance near 633 nm missed the measured one by 4 percentage points in the median, but by 19 to 28 in copper, TiN and AuAl₂, and in an earlier test by 38 in VN."}, "notes": ["The spectrum is that of independent particles, without local fields or spin–orbit coupling. The free electrons' damping isn't calculated, but taken as 0.1 eV. The transitions between bands are smeared by 0.1 eV, and their lifetimes, which would smooth peaks and dips, are left out.", "A reflectance is a flat surface's at normal incidence, and the colour is that of its mirror reflection in daylight. They and ε are means over polarisations. The film is free-standing and has that mean ε, and the sunlight is AM1.5G. The sphere is far smaller than the wavelength, and a value for a range is a mean over photon energy. The dip is the lowest clear local minimum from 390 to 750 nm, and its place is only rough.", "The lowest plasmon is taken as the first energy at which ε₁ rises through zero with an ε₂ under 2, or under 5 if that zero is sharp. The strongest peak of energy loss can lie far higher. Over 8 eV ε₁ often grazes zero, so the plasmon can be many eV wide, and another zero could have counted. Its energy hasn't been tested against measurement."], "caution": "The crystal's structure or ground state is in some doubt; see the notes after the results.", "values": {"unscreened_plasma_energy_of_free_electrons_eV": 6.73, "least_unscreened_plasma_energy_over_polarisations_eV": 5.86, "polarisation_of_plasmon_and_onset": "along a", "lowest_plasmon_eV": 13.44, "interband_onset_eV": null, "reflectance_percent": {"450 nm": 40, "550 nm": 66, "633 nm": 73, "650 nm": 73}, "permittivity_at_633_nm": {"ε1": -13, "ε2": 12}, "dip_in_reflectance": {"wavelength_nm": 440, "reflectance_percent": 40}, "interband_ε2": {"0.5 eV": 58, "0.75 eV": 46, "1 eV": 34, "1.25 eV": 27, "1.5 eV": 18, "2 eV": 11, "3 eV": 12, "5 eV": 5.6}, "plasmonic_quality_−ε1/ε2_at_633_nm": 1.1, "colour_CIELAB": {"L*": 84, "a*": 0, "b*": 22, "C*": 22}, "sunlight_absorbed_by_an_opaque_piece_percent": 29, "daylight_through_a_10_nm_film_percent": 39, "width_of_hyperbolic_range_eV": 0.0, "absorption_of_a_small_sphere_in_water_um2_per_um3": {"400 to 700 nm": 23, "700 to 1350 nm": 3.3}, "mean_interband_ε2_from_800_to_2500_nm": 36}, "structure": {"origin_choice": 2, "cell": {"a": 4.474, "b": 5.53, "c": 4.805}, "sites": [["Mg", "2a", 0.25, 0.25, 0.1413], ["Pt", "2b", 0.25, 0.75, 0.1853], ["Zn", "4e", 0.25, 0.5059, 0.6648]], "relaxed_in": "r²SCAN", "starting_structure": "a calculated one from the Open Quantum Materials Database"}, "ground_state": {"method": "r²SCAN", "program": "dft", "energy_above_hull_meV_per_atom": 22, "magnetic_order": "none"}, "notes_on_the_results": {"notes": ["The free electrons' plasma energy is 6.73 eV (7.9 along a, 5.9 along b and 6.2 along c). The plasmon is given for light polarised along a, where the crystal conducts best. With the transitions between bands, the lowest plasmon lies at 13.44 eV, where that polarisation's ε₁ rises through zero and ε₂, with the free electrons' part, is 1.3.", "Up to 8 eV, the mean ε₂ of the transitions between bands has a local peak of 13 at 3.2 eV. For light polarised along a, the ε₂ of the transitions between bands is already over 1 at 0.3 eV, the lowest energy that is looked at, so no onset is given. A clear window, in which it stays under 1 just above the plasmon, is looked for only where the plasmon lies under 5 eV.", "At 633 nm, depending on the polarisation, it reflects 76% along a, 74% along b and 68% along c, a contrast of 8 points.", "Between 0.5 and 5 eV, a small sphere of it in water absorbs with its most prominent peak at 2.53 eV, where its cross-section for each volume is 37 μm² per μm³ and ε is −3.4 + 5.4i for the polarisation that absorbs most. By 5 eV that cross-section has risen further, to 93. The sphere's plasmon needs ε₁ near −3.5 and a small ε₂.", "From 2.69 eV to 3.27 eV, ε₁ is negative for one polarisation and positive for another, and that is the widest of several such stretches. But to count as hyperbolic it has to be larger in size than ε₂ in both, and no such range is 0.05 eV wide. Within that stretch it comes nearest at 2.74 eV, where ε is −1.5 + 7.8i along a, 1.3 + 6.3i along b and −0.27 + 13i along c.", "The remaining notes are on the crystal's structure and ground state.", "Another structure of this formula, one from OQMD in space group I4/mmm, lies 18 meV per atom below the crystal."]}, "run_times": {"this_property": ["r²SCAN single point with independent-particle optics (8 atoms, 504 k-points, 252-point k-mesh for the optics, 101 bands, k·p interpolation between the k-points): 67 s on 4 vCPUs (Intel Xeon)."]}}